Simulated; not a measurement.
{"formula": "MnCo2Al4", "space_group": "R-3m", "property": "surface energy and work function", "of": {"face": "(0 0 0 1)", "termination": "Al, with Co at 1.12 Å beneath it as cut"}, "method": {"name": "r²SCAN on a slab", "program": "dft", "known_error": "In our r²SCAN tests on four faces of Fe and Ni, work functions were 0.25 to 1.0 eV too low, and Fe's mean surface energy matched measurement; other magnets' are untested."}, "notes": ["The slab was started in the crystal's magnetic order, and no other was tried at the face.", "The surface stress is rough: in our test on one face of a metal, it went from 0.8 to 1.9 N/m with the mesh and the thickness.", "The moments are sizes, for each element's outermost atoms, however deep those lie. Each is within a sphere whose radius is about 0.4 of its atom's shortest bond, so a change in that bond at the face changes the value by that alone.", "The cut breaks 20.9 Al–Al (2.70 Å) and 13.9 Co–Al (2.43 Å) bonds per nm², for the two new faces together.", "The slab is bare and stoichiometric. A learned potential (PET-OMat) chose its cut and starting positions, from which r²SCAN relaxed it. A reconstruction may have been missed, and no other thickness was tried.", "The remaining notes are on the crystal's structure and ground state.", "r²SCAN puts the magnetic metals Cr, Fe and Co too low in energy beside many of their compounds, so one that has been made can seem unstable, most of all where that element is among its competing phases.", "r²SCAN can give a metal moments that are too large, or that the real one lacks, and can choose the wrong order."], "structure": {"cell": {"a": 4.072, "c": 19.347}, "sites": [["Mn", "3a", 0, 0, 0], ["Co", "6c", 0, 0, 0.2584], ["Al", "6c", 0, 0, 0.1326], ["Al", "6c", 0, 0, 0.3897]], "relaxed_in": "r²SCAN", "starting_structure": "a calculated one from the Alexandria database", "slab": {"atoms": 14, "thickness_A": 12.9, "surface_cell": {"a": 4.07, "b": 4.07, "gamma": 120.0}}}, "values": {"surface_energy_J_per_m2": 1.92, "work_function_eV": 4.1, "tensile_surface_stress_averaged_over_directions_N_per_m": 1.2, "outer_atoms_move_out_from_slab_middle_A": {"Al": -0.1}, "moment_within_spheres_of_topmost_atoms_μB": {"Mn": 3.18}, "their_moment_within_spheres_in_the_crystal_μB": {"Mn": 3.17}}, "ground_state": {"method": "r²SCAN", "program": "dft", "energy_above_hull_meV_per_atom": 21, "magnetic_order": "antiferromagnetic"}, "run_times": {"this_property": ["The learned potential PET-OMat, first guess at the structure, which DFT may not use (14 atoms): 13 s on 4 vCPUs (AMD EPYC).", "The learned potential PET-OMat, screening and relaxations of candidate slabs, 4 runs: from 59 s (at most 96 atoms, 1 face) to 3.1 min (at most 96 atoms, 11 faces) on 16 vCPUs (AMD EPYC), summing to 7.2 min.", "r²SCAN relaxation in a fixed cell (14 atoms, 81 k-points, spin-polarised, cell with vacuum, 4 steps): 42 s on 4 vCPUs (Intel Xeon Platinum 8488C).", "r²SCAN relaxation in a fixed cell (42 atoms, 27 k-points, spin-polarised, cell with vacuum, 5 steps): 32 s on 16 vCPUs (AMD EPYC).", "r²SCAN relaxation in a fixed cell (56 atoms, 27 k-points, spin-polarised, cell with vacuum, 5 steps): 8 s on one H100 GPU.", "r²SCAN single point, 2 runs (14 atoms, spin-polarised): 33 s (196 k-points, cell with vacuum) and 2.5 min (1,330 k-points) on 4 vCPUs.", "r²SCAN single point (42 atoms, 70 k-points, spin-polarised, cell with vacuum): 49 s on 16 vCPUs (AMD EPYC).", "r²SCAN single point (56 atoms, 56 k-points, spin-polarised, cell with vacuum): 10 s on one H100 GPU.", "r²SCAN single point (14 atoms, 1,176 k-points, spin-polarised): 79 s on 4 vCPUs (Intel Xeon 6975P-C).", "r²SCAN single point (14 atoms, 1,120 k-points, spin-polarised): 5 s on one H100 GPU.", "r²SCAN single point (56 atoms, 56 k-points, spin-polarised, cell with vacuum): 3.0 min on 16 vCPUs (AMD EPYC).", "r²SCAN relaxation in a fixed cell (56 atoms, 27 k-points, spin-polarised, cell with vacuum, 6 steps): 3.8 min on 16 vCPUs (AMD EPYC).", "Together these used 4.4 vCPU-hours and 23 s of an H100.", "These runs were for 4 cuts of its faces together."]}}